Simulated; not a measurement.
{"formula": "ThO2", "space_group": "Fm-3m", "property": "relaxed structure and ground state", "method": {"name": "r²SCAN+D4", "program": "dft", "in_general": "The crystal is relaxed with density functional theory in a plane-wave PAW code, using r²SCAN+D4, with spin. That is r²SCAN, a meta-GGA functional, with the D4 correction for dispersion forces. DFT starts from a learned potential's guess (PET-MAD or PET-OMat) where that lies near the starting structure, and from the starting structure too where the guess goes far. A few collinear magnetic orders are tried wherever a moment survives, and the relaxation keeps the starting symmetry unless such an order lowers it. All this is at 0 K, for perfectly ordered crystals, without zero-point energy, spin–orbit coupling or a Hubbard U. D4 adds an attraction between pairs of atoms, whose strength goes by their elements, their numbers of neighbours and their estimated charges, and a term for triples. For many elements the pairs' strength can change abruptly with the number of neighbours, which put steps of up to 40 meV per atom in the energies of their measured crystals as we scaled the cells. Such steps turned up with Be, Na, Mg, K, Ca, Cr, Mn, Fe, Co, Ni, Rb, Sr, Tc, Ru, Pd, In, Sn, Cs, Ba, Eu, Re, Os, Tl and Pb, though seldom with some of them. Smaller ones, of up to about 7 meV per atom, also turned up with some of the other elements, most often Mo and W."}, "notes": ["Thorium has no stable isotope, so this crystal is radioactive."], "structure": {"cell": {"a": 5.591}, "sites": [["Th", "4a", 0, 0, 0], ["O", "8c", 0.25, 0.25, 0.25]], "relaxed_in": "r²SCAN+D4", "starting_structure": "a measured one from the Crystallography Open Database", "before_relaxation": {"space_group": "Fm-3m", "cell": {"a": 5.592}, "sites": [["Th", "4a", 0, 0, 0], ["O", "8c", 0.25, 0.25, 0.25]]}}, "values": {"volume_Å3_per_atom": 14.56, "density_g_per_cm3": 10.03, "formation_energy_eV_per_atom": -4.245, "band_gap_eV": 4.92, "least_direct_gap_eV": 5.0, "magnetic_order": "none"}, "measured": ["Measured at an unlisted temperature: a = 5.592 Å (Hund and Dürrwächter, Zeitschrift für anorganische und allgemeine Chemie 265, 67, 1951; COD 1541590). The relaxed volume is 0.1% smaller."], "notes_on_the_results": {"notes": ["Relaxed ThO₂: space group Fm-3m, 3 atoms in the primitive cell, 14.56 Å³ per atom, 10.03 g/cm³", "Neighbours: Th has 8 O at 2.42 Å [ThO₈ cube]. O has 4 Th at 2.42 Å. The shortest Th–Th distance is 3.95 Å.", "Formation energy: −4.245 eV per atom, from fcc Th (space group Fm-3m) and O₂ molecules.", "Magnetism: no moments survive from a start with parallel spins.", "Band gap (r²SCAN+D4): 4.92 eV, indirect, from a point near k = (0.52, 0.52, 0) to a point near k = (0.66, 0.66, 0). At their nearest, the two edges' k-points lie 0.22 Å⁻¹ apart. The least direct gap is 5.00 eV, at a point near k = (0.6, 0.6, 0). Here k is in the reciprocal axes of the conventional cell."]}, "run_times": {"this_calculation": ["r²SCAN+D4 single point, 2 runs (3 atoms): 3 s (6×6×6 k-mesh, spin-polarised) and 6 s (1,024 k-points) on 4 vCPUs.", "r²SCAN+D4 relaxation (3 atoms, 6×6×6 k-mesh, 5 steps): 4 s on 4 vCPUs (AMD EPYC).", "r²SCAN+D4 single point with band energies, 3 runs (3 atoms, 6×6×6 k-mesh): from 3 s (bands at 33 k-points) to 5 s (bands at 70 k-points) on 4 vCPUs (Intel Xeon), summing to 12 s.", "Together these used 1.7 vCPU-minutes."]}}